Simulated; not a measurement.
{"material": "amorphous SiO₂/largely crystalline HfO₂ with an oxide layer of 50% Al and 50% Ta", "family": "dipole layers between amorphous silica and largely crystalline hafnia", "design": {"dopant": "Ta", "codopant": "Al", "share": 50}, "added_cations_1e14_per_cm2": {"Al": 3.63, "Ta": 3.63}, "method": "Learned potentials made this structure. NEP89 quenched the two films, and PET-MAD relaxed them, and then, with every mass set to 25 u, melted the middle of the stack at 5000 K, held it at 3200 K for 4.5 ps, cooled it to 1400 K in 9 ps and then to 100 K, and relaxed it. r²SCAN at 500 eV (PAW, Γ point, dipole correction) then relaxed it for up to 12 steps, towards 0.12 eV/Å. Atoms tagged 0 stayed where the potentials put them, and those tagged 2 moved as one body. The undoped stacks' and crystalline oxides' values were calculated beforehand in the DFT code, with the same PAW files. A threshold shift is the vacuum step of a blank, which is the same stack with a layer of HfO₂, less this stack's.", "check_against_measurements": "This method missed its check: for six elements, differences between mean shifts were 0.32 V off, where 0.25 was allowed and predicting no change gives 0.44. That supports a large change's direction, and not its size. The other quantities are unchecked. Measured with Al alone, in other stacks: +40 mV for each 10¹⁴/cm² (Suarez-Segovia et al., IEEE Electron Device Letters), and +0.12 V for 0.56 nm of its oxide (Zheng et al., IEEE Transactions on Electron Devices, 2022).", "limits": "There is no silicon channel, gate metal or fixed charge, and the layer was put at the interface by hand. The potentials have no explicit long-range electrostatics. PET-MAD's energies favour large dipoles more than r²SCAN's do, so it probably exaggerates differences between layers. The slab's free faces can set its gap. The melt's height is fixed by an assumed volume for each oxide, which the added thickness mostly repeats.", "note": "This is one small glass. Its step scatters from glass to glass by 0.6 to 1.2 V, depending on the layer, so only the mean of many is a prediction. A state's shares are as the DFT code divides it among the atoms, and another division would give other shares.", "zero_of_the_shifts": "The blank only adds HfO₂ to HfO₂, which should shift nothing, yet its vacuum step lies 0.26 ± 0.05 V from that of the stack with no layer, for an unknown cause. So the zero of these shifts is unsure by about that much, and those from the blank were mostly more negative than the measured ones.", "threshold_shift_of_all_cells_V": {"mean": 0.101, "standard_error": 0.066, "cells": 125, "mean_from_the_stack_with_no_layer": 0.368}, "r2SCAN": {"vacuum_step_hafnia_less_silica_eV": -1.089, "slab_gap_eV": 4.101, "highest_filled_state_shares": {"O": 0.95, "Si": 0.0, "Hf": 0.02, "Ta": 0.01, "Al": 0.02}, "lowest_empty_state_shares": {"O": 0.35, "Si": 0.0, "Hf": 0.04, "Ta": 0.59, "Al": 0.01}, "threshold_shift_V": -0.201, "largest_force_left_eV_per_angstrom": 0.107, "dopants": {"Al": {"effective_coordination_number": 3.78, "oxygen_bond_angstrom": 1.771, "share_of_its_oxygens_on_Si": 0.46, "share_of_its_oxygens_on_Hf": 0.23}, "Ta": {"effective_coordination_number": 4.48, "oxygen_bond_angstrom": 1.911, "share_of_its_oxygens_on_Si": 0.12, "share_of_its_oxygens_on_Hf": 0.5}}, "Si_O_Si_bridges": 45, "oxygens_on_one_Si": 6, "O_O_bonds": 0}, "structure_from_the_learned_potentials": {"cell_angstrom": [10.5, 10.5, 29.0], "elements": "O O O Si O Si Si Si Si O O O Si O O Si O O Si O Si O O Si O Si O Si O Si O O O O O Si O O Si O Si O O O O O O Si O O O O O O O Si O Si Si Si Si O Si O O O O O Si O O O O Hf O Hf Hf O O O O O O O O O Hf Hf O O O Hf O Hf O O O O Hf O Hf O O O Hf O Hf Hf O O O O Hf Hf Hf O Hf Hf O Hf O O O Hf Hf Hf O O O Hf O Hf O O O O O O O O Hf O O O O O O Ta O Ta Al Ta O O O O Al Al O Al O Ta O O O O O O", "tags": "101001111001011111000011000010001111110101010010000100011110101101010100221221221222211121211122222122112111212212211112111122121221112121111222111111111111111111111111", "positions_angstrom": [[3.038, 5.39, 9.9], [8.64, 5.703, 7.498], [2.33, 9.822, 9.108], [5.654, 4.928, 6.688], [6.681, 10.021, 8.797], [5.991, 0.949, 9.057], [0.579, 4.024, 11.814], [3.479, 6.667, 10.833], [1.693, 4.858, 9.194], [6.353, 4.644, 8.134], [8.553, 8.902, 7.379], [0.484, 2.329, 12.267], [1.719, 0.686, 8.479], [8.499, 1.05, 12.006], [7.658, 6.228, 11.827], [9.314, 10.146, 11.354], [4.616, 0.873, 9.91], [0.361, 10.398, 11.733], [2.967, 1.622, 5.91], [2.766, 3.223, 5.599], [8.082, 9.222, 8.877], [2.188, 3.916, 7.968], [7.641, 7.989, 9.899], [1.372, 1.124, 11.405], [8.873, 7.211, 5.351], [7.969, 4.474, 8.345], [9.904, 9.843, 5.339], [2.728, 4.519, 6.552], [9.634, 4.586, 12.198], [0.227, 0.651, 5.88], [0.451, 7.987, 6.72], [4.494, 1.259, 5.416], [7.275, 3.519, 11.954], [9.153, 10.109, 9.744], [8.386, 4.573, 9.872], [2.88, 8.337, 9.332], [1.314, 1.499, 9.829], [6.331, 7.529, 15.12], [8.563, 2.838, 5.957], [4.033, 3.193, 11.157], [8.208, 5.837, 5.927], [7.042, 1.82, 9.963], [2.876, 1.287, 7.504], [5.7, 1.374, 12.185], [8.455, 3.114, 7.57], [5.592, 3.574, 5.823], [1.8, 4.655, 12.539], [9.53, 8.482, 6.166], [0.432, 0.506, 7.495], [6.58, 5.996, 5.88], [1.726, 0.815, 5.217], [2.124, 7.65, 10.647], [4.114, 5.325, 6.814], [0.811, 6.047, 8.506], [7.326, 1.817, 5.541], [7.537, 7.816, 11.537], [6.317, 8.328, 12.507], [4.286, 1.637, 11.327], [6.126, 8.794, 14.072], [1.43, 6.865, 7.254], [7.083, 1.967, 11.574], [1.761, 5.754, 6.103], [8.209, 4.761, 11.465], [0.737, 4.051, 10.208], [8.563, 4.352, 5.271], [4.115, 6.0, 12.13], [5.712, 1.647, 7.655], [4.347, 7.792, 9.923], [5.797, 2.002, 6.084], [8.76, 8.81, 12.031], [2.737, 7.598, 7.885], [9.898, 2.016, 5.576], [8.297, 3.1, 21.969], [9.771, 10.099, 23.354], [4.411, 1.166, 19.623], [9.772, 3.099, 23.354], [1.933, 8.349, 22.251], [6.962, 8.303, 20.084], [0.566, 4.847, 23.721], [3.046, 6.599, 21.966], [2.818, 4.434, 16.29], [5.767, 6.601, 21.772], [8.625, 1.35, 23.782], [3.374, 4.849, 23.78], [8.295, 6.602, 21.97], [1.695, 3.053, 18.219], [5.492, 3.052, 19.618], [2.748, 8.428, 18.288], [0.566, 8.35, 23.724], [6.973, 6.718, 18.018], [5.766, 10.099, 21.773], [5.655, 9.997, 19.595], [4.58, 6.25, 17.599], [0.343, 6.573, 19.64], [0.52, 3.098, 21.766], [5.815, 1.349, 23.729], [3.049, 3.099, 21.965], [8.626, 8.351, 23.783], [4.52, 3.098, 23.356], [6.961, 4.964, 20.061], [7.184, 1.35, 22.258], [3.373, 1.35, 23.779], [4.231, 3.07, 17.977], [9.79, 0.249, 14.417], [7.185, 4.85, 22.256], [9.458, 6.579, 18.088], [5.592, 6.565, 19.587], [0.297, 10.197, 19.72], [0.517, 10.098, 21.767], [6.939, 3.106, 18.308], [0.518, 6.6, 21.767], [8.627, 4.852, 23.781], [8.406, 8.408, 18.355], [7.182, 8.35, 22.259], [1.936, 4.847, 22.251], [1.716, 1.366, 20.121], [2.939, 4.791, 18.248], [2.894, 1.42, 18.318], [9.674, 4.884, 19.955], [4.517, 10.099, 23.357], [1.704, 8.404, 20.068], [1.854, 10.361, 14.457], [1.687, 4.849, 20.076], [8.282, 4.842, 18.441], [1.934, 1.35, 22.25], [9.771, 6.6, 23.354], [1.667, 10.21, 18.198], [5.815, 4.848, 23.726], [9.411, 3.157, 18.127], [4.518, 6.598, 23.356], [5.77, 3.098, 21.772], [8.227, 1.41, 18.507], [9.711, 8.351, 19.879], [9.404, 10.218, 18.274], [3.373, 8.349, 23.778], [4.41, 8.295, 19.5], [0.566, 1.35, 23.721], [6.886, 1.271, 20.119], [4.052, 9.869, 17.403], [9.67, 1.442, 20.006], [0.302, 3.146, 19.679], [3.045, 10.099, 21.966], [8.294, 10.1, 21.97], [5.814, 8.349, 23.731], [7.499, 4.734, 16.342], [3.234, 1.44, 16.105], [2.119, 8.611, 16.186], [3.338, 10.062, 15.56], [2.895, 0.933, 11.891], [0.434, 9.122, 15.103], [7.546, 2.938, 15.656], [6.035, 6.064, 16.258], [6.934, 9.992, 18.108], [9.238, 8.942, 16.161], [3.674, 3.225, 13.755], [0.354, 7.885, 13.925], [8.384, 10.417, 15.536], [9.569, 1.721, 13.466], [8.613, 2.835, 14.28], [3.517, 4.341, 12.398], [1.851, 6.604, 18.192], [4.073, 3.234, 15.527], [4.419, 4.875, 19.771], [4.595, 9.343, 14.374], [7.099, 9.966, 14.498], [8.112, 1.391, 16.445], [5.045, 5.018, 15.191], [5.842, 2.594, 15.542]]}, "structure_after_r2SCAN": {"cell_angstrom": [10.5, 10.5, 29.0], "elements": "O O O Si O Si Si Si Si O O O Si O O Si O O Si O Si O O Si O Si O Si O Si O O O O O Si O O Si O Si O O O O O O Si O O O O O O O Si O Si Si Si Si O Si O O O O O Si O O O O Hf O Hf Hf O O O O O O O O O Hf Hf O O O Hf O Hf O O O O Hf O Hf O O O Hf O Hf Hf O O O O Hf Hf Hf O Hf Hf O Hf O O O Hf Hf Hf O O O Hf O Hf O O O O O O O O Hf O O O O O O Ta O Ta Al Ta O O O O Al Al O Al O Ta O O O O O O", "tags": "101001111001011111000011000010001111110101010010000100011110101101010100221221221222211121211122222122112111212212211112111122121221112121111222111111111111111111111111", "positions_angstrom": [[3.1, 5.415, 9.859], [8.64, 5.703, 7.498], [2.315, 9.826, 9.119], [5.654, 4.928, 6.688], [6.681, 10.021, 8.797], [6.038, 0.967, 9.054], [0.716, 4.046, 11.847], [3.551, 6.695, 10.785], [1.739, 4.881, 9.188], [6.353, 4.644, 8.134], [8.553, 8.902, 7.379], [0.612, 2.345, 12.229], [1.719, 0.686, 8.479], [8.618, 1.013, 11.996], [7.761, 6.217, 11.83], [9.436, 10.128, 11.314], [4.673, 0.889, 9.908], [0.481, 10.422, 11.667], [2.967, 1.622, 5.91], [2.766, 3.223, 5.599], [8.082, 9.222, 8.877], [2.188, 3.916, 7.968], [7.708, 7.968, 9.878], [1.481, 1.159, 11.363], [8.873, 7.211, 5.351], [7.969, 4.474, 8.345], [9.904, 9.843, 5.339], [2.728, 4.519, 6.552], [9.781, 4.667, 12.165], [0.227, 0.651, 5.88], [0.451, 7.987, 6.72], [4.494, 1.259, 5.416], [7.45, 3.481, 11.97], [9.171, 10.117, 9.72], [8.43, 4.565, 9.862], [2.891, 8.349, 9.32], [1.374, 1.55, 9.8], [6.776, 7.674, 15.03], [8.563, 2.838, 5.957], [4.148, 3.227, 11.122], [8.208, 5.837, 5.927], [7.121, 1.816, 9.95], [2.876, 1.287, 7.504], [5.808, 1.38, 12.165], [8.455, 3.114, 7.57], [5.592, 3.574, 5.823], [1.967, 4.586, 12.599], [9.53, 8.482, 6.166], [0.432, 0.506, 7.495], [6.58, 5.996, 5.88], [1.726, 0.815, 5.217], [2.17, 7.643, 10.637], [4.114, 5.325, 6.814], [0.811, 6.047, 8.506], [7.326, 1.817, 5.541], [7.713, 7.8, 11.509], [6.553, 8.442, 12.456], [4.392, 1.673, 11.313], [6.46, 8.933, 14.017], [1.43, 6.865, 7.254], [7.208, 1.944, 11.563], [1.761, 5.754, 6.103], [8.336, 4.754, 11.463], [0.849, 4.071, 10.244], [8.563, 4.352, 5.271], [4.224, 6.052, 12.068], [5.712, 1.647, 7.655], [4.376, 7.84, 9.871], [5.797, 2.002, 6.084], [9.0, 8.733, 11.958], [2.737, 7.598, 7.885], [9.898, 2.016, 5.576], [9.139, 3.23, 21.886], [10.613, 10.229, 23.27], [5.237, 1.251, 19.478], [10.615, 3.229, 23.27], [2.776, 8.479, 22.167], [7.778, 8.425, 20.008], [1.409, 4.977, 23.638], [3.889, 6.729, 21.883], [3.5, 4.603, 16.262], [6.61, 6.731, 21.689], [9.468, 1.481, 23.699], [4.217, 4.979, 23.697], [9.137, 6.732, 21.887], [2.452, 3.184, 18.154], [6.283, 3.167, 19.534], [3.519, 8.541, 18.196], [1.408, 8.48, 23.641], [7.724, 6.843, 17.918], [6.609, 10.23, 21.689], [6.483, 10.112, 19.55], [5.316, 6.368, 17.544], [1.125, 6.704, 19.565], [1.362, 3.229, 21.682], [6.657, 1.479, 23.646], [3.891, 3.23, 21.882], [9.468, 8.482, 23.699], [5.363, 3.228, 23.273], [7.78, 5.099, 19.964], [8.026, 1.481, 22.174], [4.216, 1.48, 23.696], [4.973, 3.21, 17.921], [10.089, 0.234, 14.355], [8.028, 4.98, 22.173], [10.235, 6.702, 18.003], [6.392, 6.692, 19.521], [1.088, 10.316, 19.638], [1.36, 10.228, 21.684], [7.698, 3.218, 18.209], [1.36, 6.73, 21.684], [9.469, 4.982, 23.698], [9.172, 8.522, 18.263], [8.024, 8.481, 22.176], [2.778, 4.978, 22.167], [2.534, 1.502, 20.049], [3.701, 4.919, 18.222], [3.655, 1.561, 18.254], [10.47, 5.01, 19.854], [5.36, 10.229, 23.274], [2.526, 8.538, 19.989], [2.174, 10.562, 14.499], [2.488, 4.976, 20.008], [9.063, 4.973, 18.334], [2.777, 1.48, 22.166], [10.613, 6.73, 23.27], [2.463, 10.349, 18.138], [6.657, 4.979, 23.643], [10.177, 3.269, 18.043], [5.36, 6.728, 23.273], [6.612, 3.229, 21.688], [9.028, 1.534, 18.422], [10.523, 8.482, 19.778], [10.213, 10.344, 18.153], [4.215, 8.479, 23.695], [5.225, 8.442, 19.375], [1.408, 1.48, 23.638], [7.71, 1.393, 20.034], [4.72, 9.901, 17.158], [10.475, 1.556, 19.929], [1.077, 3.268, 19.61], [3.888, 10.23, 21.883], [9.137, 10.23, 21.886], [6.656, 8.479, 23.648], [8.165, 4.843, 16.279], [3.802, 1.586, 16.055], [2.57, 8.738, 16.135], [3.75, 10.202, 15.489], [2.992, 0.99, 11.874], [0.854, 9.218, 15.069], [8.094, 3.049, 15.656], [6.705, 6.192, 16.182], [7.696, 10.095, 18.005], [9.627, 8.964, 16.133], [4.165, 3.379, 13.717], [0.828, 8.03, 13.844], [8.734, 10.438, 15.554], [9.803, 1.684, 13.422], [9.036, 2.931, 14.209], [3.692, 4.391, 12.368], [2.622, 6.727, 18.128], [4.67, 3.371, 15.46], [5.23, 5.002, 19.714], [4.922, 9.459, 14.235], [7.436, 10.101, 14.468], [8.705, 1.487, 16.389], [5.718, 5.104, 15.157], [6.409, 2.667, 15.499]]}, "run_times": ["melt and quench of 2 cells with the learned potential PET-MAD, 64 runs (168 atoms): 2,241 to 5,120 s each on 4 vCPUs (AMD EPYC, Intel Xeon).", "r²SCAN relaxation, 128 runs (168 atoms): 85 to 1,260 s each on 16 vCPUs (AMD EPYC, Intel Xeon).", "HSE06 single point, 3 runs (168 atoms): 426 to 1,190 s each on 16 vCPUs (AMD EPYC, Intel Xeon)."]}